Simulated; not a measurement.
{"formula": "Ge5Si11", "space_group": "Cm", "property": "point defect", "of": {"defect": "Al on Ge's site", "site": ["Ge", "2a", 0.8702, 0, 0.0582]}, "method": {"name": "DD-RSH-CAM supercell at one k-point, with the atoms held where r²SCAN left them after a search in PBEsol, and corrected for its size", "program": "VASP 6.6.1, with our DFT code for the band gap and the permittivities, and pydefect 0.10.1 for the correction", "known_error": "Four deep acceptors' levels were 0.4 to 1.2 eV deeper than measured."}, "notes": ["Only the nearest neighbours are listed, so longer bonds may be left out."], "caution": "Some of these results are doubtful; see the notes after them.", "values": {"host_band_gap_eV": 0.98, "stable_charges": [0, -1], "transition_levels": [{"charges": "0/-1", "above_valence_band_eV": null, "below_conduction_band_eV": null}]}, "structure": {"cell": {"a": 27.809, "b": 3.895, "c": 13.492, "beta": 113.83}, "sites": [["Ge", "2a", 0, 0, 0], ["Ge", "2a", 0.028, 0, 0.3565], ["Ge", "2a", 0.1241, 0, 0.4375], ["Ge", "2a", 0.4036, 0, 0.1725], ["Ge", "2a", 0.528, 0, 0.6073], ["Ge", "2a", 0.6534, 0, 0.0443], ["Ge", "2a", 0.7478, 0, 0.6263], ["Ge", "2a", 0.7795, 0, 0.4808], ["Ge", "2a", 0.8702, 0, 0.0582], ["Ge", "2a", 0.9038, 0, 0.9169], ["Si", "2a", 0.0295, 0, 0.8557], ["Si", "2a", 0.1222, 0, 0.9321], ["Si", "2a", 0.1537, 0, 0.7935], ["Si", "2a", 0.1549, 0, 0.2944], ["Si", "2a", 0.2475, 0, 0.3697], ["Si", "2a", 0.2467, 0, 0.8731], ["Si", "2a", 0.279, 0, 0.2312], ["Si", "2a", 0.2797, 0, 0.7366], ["Si", "2a", 0.372, 0, 0.3137], ["Si", "2a", 0.3721, 0, 0.8071], ["Si", "2a", 0.4039, 0, 0.6694], ["Si", "2a", 0.497, 0, 0.7498], ["Si", "2a", 0.4976, 0, 0.2463], ["Si", "2a", 0.5304, 0, 0.1109], ["Si", "2a", 0.623, 0, 0.1881], ["Si", "2a", 0.6228, 0, 0.6863], ["Si", "2a", 0.6539, 0, 0.5482], ["Si", "2a", 0.7482, 0, 0.1236], ["Si", "2a", 0.7762, 0, 0.9805], ["Si", "2a", 0.8741, 0, 0.5619], ["Si", "2a", 0.9033, 0, 0.4206], ["Si", "2a", 0.9959, 0, 0.4966]], "relaxed_in": "r²SCAN", "starting_structure": "a calculated one from the Open Quantum Materials Database"}, "ground_state": {"method": "r²SCAN", "program": "our DFT code", "energy_above_hull_meV_per_atom": 7, "magnetic_order": "none"}, "notes_on_the_results": {"notes": ["Charges from +1 to −1 were calculated, in a supercell of 96 atoms whose images lie 11.7 Å apart. There, at one mean-value k-point, away from Γ, VASP relaxed ten defect structures with PBEsol, and then, with r²SCAN, the best at each charge that the defect held. A relaxation stops, often at its first step in the second functional, once it is predicted to gain under 4 meV more in the first or 8 meV in the second, and that gain is counted. One that runs out of steps may have up to 50 meV left. The size correction (after Kumagai and Oba) uses a static permittivity of 12.6 to 12.7 by axis. Of three sites it is on the one that is lowest at a charge of −1, by 0.08 and 0.12 eV in PBEsol. Its other charges were started only there, and on another site its levels may differ. Of the ten sites that Ge has, only three were calculated.", "VASP then ran DD-RSH-CAM on two of the defect's structures and on the perfect cell, with the atoms held. Those are the states that were stable in r²SCAN or might become so, and the hybrid hasn't tested any other charge. The valence-band top is the perfect cell's highest level, moved by r²SCAN's step from its k-point to the true top, and the gap of 1.0 eV is DD-RSH-CAM's by our DFT code. DD-RSH-CAM's share of exact exchange falls from 100% at short range to 8% at long range, which is the inverse of the crystal's electronic permittivity, and is half way between at 0.4 Å.", "A carrier is widely spread in the hybrid. In so small a cell its exchange with itself and the size correction then make its level too deep, so that isn't settled. In our tests such acceptors came out 0.15 to 0.35 eV deeper than measured.", "As the Fermi level rises through the gap, the defect's charge goes from 0 to −1. (0/−1) isn't settled, and came out 0.16 eV above the valence-band top and 0.82 eV below the conduction-band bottom. No positive state was found to be stable in the gap.", "Counting from the valence-band top, the study from r²SCAN's energies, in HSE06's gap of 1.0 eV, has (0/−1) shallow, about 0.023 eV from the valence-band top by a hydrogen-like model.", "At a charge of −1, it has 3 Ge at 2.42 Å and 1 Si at 2.41 Å, where Ge had 1 Si at 2.39 Å and 3 Ge at 2.43 Å. At a charge of 0, with one unpaired electron, it has 1 Si at 2.40 Å and 3 Ge at 2.43 Å, where Ge had 1 Si at 2.39 Å and 3 Ge at 2.43 Å.", "At a charge of 0 a carrier has a wide orbital, which in so small a cell gains up to 0.12 eV too much by exchange with itself, so it may be bound that much less.", "The remaining notes are on the crystal's structure and ground state.", "At its size, the gap in r²SCAN is typically 20 to 40% too narrow, by our tests, and can be under half the real one."]}, "run_times": {"this_property": ["Our DFT code, r²SCAN DFPT permittivity and Born charges with their ground state (32 atoms, 80 k-points, further k-points of its own for the field's response): 6.1 min on 16 vCPUs (AMD EPYC).", "Our DFT code, RPA@r²SCAN dielectric matrix at one q-point with its ground state (32 atoms, 3 k-points, 2,788 empty bands, 100 eV screening cutoff): 10 min on 16 vCPUs (AMD EPYC).", "Our DFT code, DD-RSH-CAM single point (32 atoms, 20 k-points): 4.6 min on 32 vCPUs (AMD EPYC).", "Our DFT code, DD-RSH-CAM's screened stand-in single point with band energies (32 atoms, 20 k-points, bands at 3 k-points): 6.7 min on 32 vCPUs (AMD EPYC).", "Our DFT code, r²SCAN single point (32 atoms, 20 k-points): 22 s on 4 vCPUs (AMD EPYC).", "Our DFT code, HSE06 single point with band energies (32 atoms, 20 k-points, bands at 3 k-points): 5.2 min on 32 vCPUs (AMD EPYC).", "Our DFT code, r²SCAN single point with band energies (32 atoms, 48 k-points, bands at 4 k-points): 17 s on 16 vCPUs (AMD EPYC).", "Our DFT code, r²SCAN DFPT Γ-point phonons, permittivity and Born charges with their ground state (32 atoms, 80 k-points, further k-points of its own for the field's response): 23 min on 16 vCPUs (AMD EPYC).", "pydefect, finite-size charge corrections, 10 runs: 2 to 4 s each on 4 vCPUs (AMD EPYC), summing to 29 s.", "Its runs, timed or not, include those on the perfect crystal, and the semilocal search for the defect's structures."]}}